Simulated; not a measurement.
{"formula": "SrGa2Si2O8", "space_group": "C2/c", "property": "elastic stiffness", "method": {"name": "r²SCAN, from the stresses under strains of about 1% with the atoms relaxed, at 0 K", "program": "dft", "known_error": "In our tests of r²SCAN on semiconductors and insulators without moments, the bulk modulus was typically 6% from the measured one (167 crystals), and the shear modulus 4%, mostly too high (57)."}, "notes": ["The constants are the independent ones, in Voigt's notation, with x along a and y in the plane of a and b.", "The first three moduli are a polycrystal's, as Hill's means of Reuss's and Voigt's bounds, and they give the sound speeds and the Debye temperature. The hydrostatic bulk modulus is a single crystal's, in the limit of zero pressure. The minimum conductivity is Cahill's estimate of what vibrations alone would carry in the same solid fully disordered, at high temperature, and isn't the crystal's.", "An elastically stable crystal can still have unstable vibrations.", "The remaining notes are on the crystal's structure and ground state.", "A real form can lie above another if it is made at high pressure or temperature. DFT can also misrank two forms, as r²SCAN puts rutile above anatase, and hcp Co above bcc.", "The gap in r²SCAN is typically 20 to 30% too narrow, by our tests."], "caution": "Some of these results are doubtful; see the notes after them.", "values": {"bulk_modulus_GPa": 84.0, "shear_modulus_GPa": 28.0, "young_modulus_GPa": 75.7, "poisson_ratio": 0.35, "elastically_stable": true, "elastic_constants_GPa": {"C11": 144, "C12": 41.2, "C13": 66.6, "C22": 172, "C23": 50.1, "C33": 126, "C44": 14.9, "C55": 40.2, "C66": 16.2, "C15": 10.0, "C25": -16.2, "C35": -2.3, "C46": 5.1}, "density_g_per_cm3": 3.74, "hydrostatic_bulk_modulus_GPa": 83.8, "bulk_modulus_bounds_GPa": [83.8, 84.2], "shear_modulus_bounds_GPa": [22.9, 33.2], "universal_anisotropy_index": 2.3, "bulk_over_shear_modulus": 3.0, "young_moduli_along_x_y_z_GPa": [103, 143, 89.3], "linear_compressibilities_along_x_y_z_per_TPa": [3.77, 3.69, 4.47], "longitudinal_sound_speed_km_per_s": 5.7, "transverse_sound_speed_km_per_s": 2.74, "mean_sound_speed_km_per_s": 3.08, "debye_temperature_K": 380, "minimum_lattice_thermal_conductivity_W_per_m_K": 1.1}, "structure": {"cell": {"a": 13.253, "b": 13.169, "c": 8.504, "beta": 99.93}, "sites": [["Sr", "8f", 0.1842, 0.2463, 0.1993], ["Ga", "8f", 0.0799, 0.3735, 0.5242], ["Ga", "8f", 0.1301, 0.0713, 0.8804], ["Si", "8f", 0.0792, 0.1396, 0.508], ["Si", "8f", 0.1444, 0.4215, 0.9021], ["O", "8f", 0.0439, 0.1339, 0.9973], ["O", "8f", 0.059, 0.3743, 0.9977], ["O", "8f", 0.1076, 0.2503, 0.4405], ["O", "8f", 0.1189, 0.0647, 0.3795], ["O", "8f", 0.1356, 0.4568, 0.392], ["O", "8f", 0.1414, 0.1267, 0.6884], ["O", "8f", 0.1474, 0.3712, 0.729], ["O", "8f", 0.2503, 0.3751, 0.0061]], "relaxed_in": "r²SCAN", "starting_structure": "a measured one from the Crystallography Open Database"}, "ground_state": {"method": "r²SCAN", "program": "dft", "energy_above_hull_meV_per_atom": 19, "magnetic_order": "none"}, "notes_on_the_results": {"notes": ["The crystal is so anisotropic that its polycrystal's shear modulus, and what follows from that, is only a rough guide.", "The remaining notes are on the crystal's structure and ground state.", "The crystal lies 19 meV per atom above another structure of this formula, one from the Materials Project in space group P2_1/c."]}, "run_times": {"this_property": ["r²SCAN relaxation in a fixed cell for the elastic constants, 9 runs (52 atoms, 30 k-points): from 29 s (3 steps) to 66 s (5 steps) on 16 vCPUs (AMD EPYC), summing to 6.6 min."]}}